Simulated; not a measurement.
{"formula": "C10H18CuN2O8", "space_group": "P2_1/c", "property": "band gap", "method": {"name": "HSE06, without phonons or spin–orbit coupling", "program": "dft", "known_error": "In our tests on nine magnetic oxides of copper, HSE06's gap was always wider than the measured one, by 1.4 eV on average."}, "notes": ["Excitations within a partly filled d shell can absorb light far below this gap.", "Coordinates of k are in the reciprocal axes of the conventional cell.", "The remaining notes are on the crystal's structure and ground state.", "r²SCAN binds monovalent Cu in oxides too weakly against divalent Cu and the metal, by about 0.1 eV for each Cu atom in our test against measurement. So it makes Cu₂O unstable against CuO and Cu, though the real one is stable.", "r²SCAN+rVV10 can choose the wrong magnetic order, or give one to a crystal that really has none."], "values": {"band_gap_eV": 3.49, "gap_type": "direct", "valence_top_at": "zone-boundary point k = (0.5, 0.5, −0.5)", "conduction_bottom_at": "zone-boundary point k = (0.5, 0.5, −0.5)", "least_direct_gap_eV": 3.49, "sizes_of_the_largest_moments_within_atomic_spheres_μB": {"Cu": 0.79}}, "structure": {"cell": {"a": 8.417, "b": 7.676, "c": 11.965, "beta": 118.22}, "sites": [["N", "4e", 0.4537, 0.2289, 0.9425], ["H", "4e", 0.077, 0.0053, 0.2283], ["H", "4e", 0.0766, 0.6896, 0.6892], ["H", "4e", 0.2163, 0.103, 0.8362], ["H", "4e", 0.2865, 0.7093, 0.4026], ["H", "4e", 0.366, 0.2057, 0.7482], ["H", "4e", 0.3689, 0.5764, 0.9454], ["H", "4e", 0.3981, 0.6713, 0.6526], ["H", "4e", 0.4578, 0.7129, 0.8679], ["H", "4e", 0.4925, 0.6145, 0.179], ["Cu", "2a", 0, 0, 0], ["C", "4e", 0.0011, 0.5493, 0.0812], ["C", "4e", 0.0138, 0.6251, 0.9729], ["C", "4e", 0.3088, 0.1455, 0.9335], ["C", "4e", 0.4069, 0.7097, 0.936], ["C", "4e", 0.4848, 0.2484, 0.8339], ["O", "4e", 0.0046, 0.6086, 0.1796], ["O", "4e", 0.031, 0.7269, 0.4364], ["O", "4e", 0.117, 0.5711, 0.6802], ["O", "4e", 0.2781, 0.1169, 0.0232]], "relaxed_in": "r²SCAN+rVV10", "starting_structure": "a measured one from the Crystallography Open Database"}, "ground_state": {"method": "r²SCAN+rVV10", "program": "dft", "energy_above_hull_meV_per_atom": 211, "band_gap_eV": 1.36, "magnetic_order": "antiferromagnetic"}, "notes_on_the_results": {"notes": ["The conduction bands are as low at the zone-boundary point k = (0.5, 0.5, 0), to within 0.01 eV.", "The remaining notes are on the crystal's structure and ground state.", "Its volume ends 5% smaller than in the measured structure from which it began. The calculation leaves out thermal and zero-point expansion.", "The spins lie 7.1 Å or more apart and hardly couple, so they would be paramagnetic at all but the lowest temperatures."]}, "run_times": {"this_property": ["HSE06 single point with band energies (78 atoms, 12 k-points, bands at 8 k-points, spin-polarised): 97 s on 32 vCPUs (AMD EPYC)."]}}